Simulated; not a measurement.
{"formula": "K3Bi2(PO4)3", "space_group": "C2/c", "property": "Bader charges", "method": {"name": "r²SCAN, with Bader's analysis of the density", "program": "our DFT code", "known_error": "In our tests on over 100 crystals, our DFT code's and VASP's mean charges of an element differed by 0.01 e in the median, and by about 0.3 e at most, in perchlorates, where our DFT code's match a calculation with all the electrons."}, "notes": ["Sites are numbered by element in the order of the structure's list, and are given only where an element's atoms differ by 0.05 e or more.", "A Bader charge is not an oxidation state: in a salt it's usually smaller, and in an alloy it also counts how the atoms share the space.", "Our own script averages the atoms' charges, and gives any maximum of the density on a bond between two like atoms of a non-metal or metalloid to those atoms.", "The values leave out spin–orbit coupling.", "The remaining notes are on the crystal's structure and ground state.", "With spin–orbit coupling a gap in r²SCAN is usually too narrow, so it needn't be nearer the real one than the gap without."], "caution": "The crystal's structure or ground state is in some doubt; see the notes after the results.", "structure": {"cell": {"a": 13.73, "b": 13.402, "c": 6.809, "beta": 114.71}, "sites": [["K", "4a", 0, 0, 0], ["K", "4e", 0, 0.224, 0.25], ["K", "4e", 0, 0.4833, 0.25], ["Bi", "8f", 0.238, 0.3554, 0.1688], ["P", "4e", 0, 0.7433, 0.25], ["P", "8f", 0.2409, 0.3933, 0.6373], ["O", "8f", 0.0661, 0.3277, 0.9419], ["O", "8f", 0.0702, 0.1901, 0.679], ["O", "8f", 0.1568, 0.0664, 0.3716], ["O", "8f", 0.1733, 0.338, 0.4215], ["O", "8f", 0.1717, 0.4774, 0.6663], ["O", "8f", 0.2313, 0.1814, 0.1707]], "relaxed_in": "r²SCAN", "starting_structure": "a measured one from the Crystallography Open Database"}, "values": {"mean_charges_e": {"K": 0.87, "Bi": 2.11, "P": 3.86, "O": -1.54}, "charges_of_unlike_sites_e": {"O1": -1.51, "O2": -1.56, "O3": -1.58, "O4": -1.51, "O5": -1.54, "O6": -1.51}, "mean_basin_volumes_Å3": {"K": 18.3, "Bi": 17.7, "P": 2.9, "O": 15.5}}, "ground_state": {"method": "r²SCAN", "program": "our DFT code", "energy_above_hull_meV_per_atom": 0, "magnetic_order": "none"}, "notes_on_the_results": {"notes": ["The remaining notes are on the crystal's structure and ground state.", "The ground state's band edges weren't searched for again with spin–orbit coupling, so its gap with that may be too wide.", "Without spin–orbit coupling, a wide gap in r²SCAN of an oxide of Bi is typically within about 10% of the measured edge of absorption."]}, "run_times": {"this_property": ["Our DFT code, r²SCAN single point with Bader charges (40 atoms, 75 k-points): 25 s on 16 vCPUs (AMD EPYC)."]}}